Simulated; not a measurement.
{"formula": "C5H9N2O8Yb", "space_group": "C222_1", "property": "effective masses", "method": {"name": "r²SCAN+rVV10 without spin–orbit coupling or phonons, as the bare bands' conductivity masses, averaged over each edge's carriers at 300 K", "program": "The DFT code and BoltzTraP2 26.3.1"}, "notes": ["A carrier's mass is the harmonic mean over directions.", "The distance to the next band is the least at one k-point, among the states within 0.1 eV of the edge.", "A density-of-states mass is that of one band with both spins which would hold as many carriers.", "Spin–orbit coupling on its heavy atoms can change the masses markedly.", "The moments are held in their order, which a real crystal may have lost at 300 K. Another order, even of nearly the same energy, can halve or double a heavy mass.", "Values are capped at 50 mₑ. A heavier mass is only rough, and the interpolation's noise can make it far too light.", "Coordinates of k are in the reciprocal axes of the conventional cell.", "The remaining notes are on the crystal's structure and ground state.", "r²SCAN binds trivalent Yb too weakly, by about 0.6 eV for each Yb atom beyond its usual error, and divalent YbCl₂ by 0.4, in our tests against measurement. It also puts Yb's filled 4f levels too high, which narrows the gap of a compound of divalent Yb or closes it.", "Beside the open 4f shell of trivalent Ce, Eu or Yb, the gap in r²SCAN+rVV10 usually opens at the 4f levels, and was 4 to 8 times too narrow in our tests on five oxides.", "With spin–orbit coupling a gap in r²SCAN+rVV10 is usually too narrow, so it needn't be nearer the real one than the gap without.", "r²SCAN+rVV10 can choose the wrong magnetic order, or give one to a crystal that really has none."], "caution": "Some of these results are doubtful; see the notes after them.", "structure": {"cell": {"a": 6.578, "b": 18.173, "c": 8.327}, "sites": [["N", "8c", 0.1419, 0.0594, 0.1671], ["H", "4a", 0.7468, 0, 0], ["H", "4b", 0, 0.1526, 0.25], ["H", "4b", 0, 0.8092, 0.25], ["H", "8c", 0.1609, 0.0037, 0.1729], ["H", "8c", 0.215, 0.2105, 0.4419], ["H", "8c", 0.2396, 0.0908, 0.101], ["Yb", "4b", 0, 0.3565, 0.25], ["C", "4a", 0.579, 0, 0], ["C", "4b", 0, 0.0927, 0.25], ["C", "4b", 0, 0.8698, 0.25], ["C", "8c", 0.2372, 0.2569, 0.5259], ["O", "8c", 0.0126, 0.4502, 0.4256], ["O", "8c", 0.1658, 0.0979, 0.7251], ["O", "8c", 0.1729, 0.3189, 0.4838], ["O", "8c", 0.1741, 0.2554, 0.1567]], "relaxed_in": "r²SCAN+rVV10", "starting_structure": "a measured one from the Crystallography Open Database"}, "values": {"electron_mass_mₑ": "over 50", "electron_masses_by_direction_mₑ": {"along c": "over 50", "along a": "over 50", "along b": "over 50"}, "electron_density_of_states_mass_mₑ": 16, "effective_density_of_conduction_states_at_300_K_per_cm3": 1.5e+21, "conduction_bottom_at": "near k = (0.21, 1, 0)", "distance_to_the_next_conduction_band_of_its_spin_eV": 0.0, "distance_to_the_conduction_bottom_of_the_other_spin_eV": 3.7, "hole_mass_mₑ": "over 50", "hole_masses_by_direction_mₑ": {"along c": 35, "along b": "over 50", "along a": "over 50"}, "hole_density_of_states_mass_mₑ": 17, "effective_density_of_valence_states_at_300_K_per_cm3": 1.8e+21, "valence_top_at": "zone-boundary point k = (0, 1, 0)", "distance_to_the_next_valence_band_of_its_spin_eV": 0.0, "distance_to_the_valence_top_of_the_other_spin_eV": 0.25}, "ground_state": {"method": "r²SCAN+rVV10", "program": "dft", "energy_above_hull_meV_per_atom": 122, "magnetic_order": "ferromagnetic", "kind_of_order_is_decided_in_this_method": false}, "notes_on_the_results": {"notes": ["Electrons, whose edge lies at a point near k = (0.21, 1, 0): 66 mₑ along c, 86 along a and 120 along b, with a harmonic mean of 85. Their density-of-states mass, that of one band with both spins which would hold as many carriers as all their valleys do, is 15.6 mₑ. At the edge's own wavevector, the next band of its spin lies 0.05 eV higher. Among the states within 0.1 eV of the edge, that vertical distance falls to zero. The other spin's edge lies about 3.70 eV higher.", "The valence band comes within 0.02 eV of its top at a point near k = (0.21, 1, 0) too.", "Holes, whose edge lies at the zone-boundary point k = (0, 1, 0): 34.7 mₑ along c, 73 along b and 200 along a, with a harmonic mean of 63. Their band comes within 0.02 eV of that edge at a point near k = (0.21, 1, 0), where the gap counts as direct. Their density-of-states mass, that of one band with both spins which would hold as many carriers as all their valleys do, is 17.3 mₑ. At the edge's own wavevector, the next band of its spin lies 0.06 eV lower. Among the states within 0.1 eV of the edge, that vertical distance falls to zero. The other spin's edge lies about 0.25 eV lower.", "HSE06 puts the conduction bottom at Γ, so the electrons' masses may differ from these.", "HSE06 puts the valence top at Γ, so the holes' masses may differ from these.", "The gap of these bands, 1.06 eV, is well under HSE06's, 4.82, so their edges may be other states than the real ones, or have other shapes.", "The remaining notes are on the crystal's structure and ground state.", "The magnetic order is undecided, since the lowest states are too close to rank with confidence."], "on_the_method": {"known_error": "We have no test on magnets or on bands as narrow as its electrons' and holes', whose masses depend strongly on the functional, and whose real carriers often hop as small polarons."}}, "run_times": {"this_property": ["r²SCAN+rVV10 single point with band energies, 5 runs (50 atoms, 100 k-points, spin-polarised): from 1.9 min (bands at 2 k-points) to 12 min (bands at 320 k-points) on 16 vCPUs (AMD EPYC), summing to 33 min.", "BoltzTraP2, band interpolation and Boltzmann transport (50 atoms, 14 bands, 46 irreducible k-points): 5 s on 4 vCPUs (AMD EPYC).", "Together these used 8.9 vCPU-hours."]}}